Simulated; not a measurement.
{"series": "Capture at the levels of Ga_Hf–N_O in Hf₀.₅Zr₀.₅O₂ in hafnia's polar orthorhombic form, with Hf and Zr in alternate (001) planes", "what_changes": "the charge", "about": "These values are gathered from the members' own records, and the series may have further members that aren't given here. A pair of members is compared in the methods that have both. The methods disagree on it if two put it in opposite orders, each by more than any stated margin, and it's otherwise too close to tell if one is within that margin. Signs are counted likewise. A percentage is null where the mean size is within the margin. Agreement between methods doesn't show that they're right.", "quantities": [{"quantity": "the level above the valence band, in eV", "methods_and_checks": ["DFT, in supercells of 120 to 224 sites, with the screened hybrid HSE06, r²SCAN with 1/ε∞ of exact exchange (DD-r²SCAN), the middle-range hybrid HISS and plain r²SCAN. Each has its own band edges and its own curves, along the line between the two charges' minima. A small v is a vacancy. HSE06's levels passed their lab check, missing 55 measured ones, mostly in Si, Ge and GaN, by 0.13 eV on average (10% of the gap), while HISS's and r²SCAN's failed it. HSE06's differences within a host missed by 0.14 eV, nearly their own mean size, its only three in oxides were about 0.4 eV too shallow, and no gate oxide or silicon nitride was checked."], "members": [{"member": "(+1/0)", "note": "It lies on site 2 of O's 4 kinds (2 Hf and 1 Zr at a mean 2.11 Å in the crystal). 0 is never the stable charge. Its own record has further notes. In Ga_Hf–N_O(+1), N has left its site.", "HSE06": 2.65, "HISS": 3.26, "r²SCAN": 1.86}, {"member": "(0/-1)", "note": "It lies on site 2 of O's 4 kinds (2 Hf and 1 Zr at a mean 2.11 Å in the crystal). 0 is never the stable charge. -1 is never the stable charge. Its own record has further notes.", "HSE06": 2.16, "DD-r²SCAN": 2.27, "HISS": 2.6, "r²SCAN": 1.18}], "agreement": {"margin": 0.03, "all methods": {"on_each_member's_sign": {"agree": 2, "disagree": 0}, "on_each_pair's_order": {"disagree": 0}}, "HISS against HSE06": {"on_each_member's_sign": {"agree": 2, "disagree": 0}, "on_each_pair's_order": {"disagree": 0}, "mean_difference": 0.525, "mean_absolute_difference_as_percent_of_the_mean_size": 21.8, "mean_absolute_difference_in_changes_between_members_as_percent_of_their_mean_size": 34.7}, "r²SCAN against HSE06": {"on_each_member's_sign": {"agree": 2, "disagree": 0}, "on_each_pair's_order": {"disagree": 0}, "mean_difference": -0.885, "mean_absolute_difference_as_percent_of_the_mean_size": 36.8, "mean_absolute_difference_in_changes_between_members_as_percent_of_their_mean_size": 38.8}}}, {"quantity": "the mean of the two charges' relaxation energies, in eV", "methods_and_checks": ["DFT, in supercells of 120 to 224 sites, with the screened hybrid HSE06, r²SCAN with 1/ε∞ of exact exchange (DD-r²SCAN), the middle-range hybrid HISS and plain r²SCAN. Each has its own band edges and its own curves, along the line between the two charges' minima. A small v is a vacancy. These missed their lab check: 20 in HSE06, mostly in GaN, were too large by 0.17 eV on average (53% of their mean), as an offset and not a factor, though changes within a host were good to 28%."], "members": [{"member": "(+1/0)", "note": "It lies on site 2 of O's 4 kinds (2 Hf and 1 Zr at a mean 2.11 Å in the crystal). 0 is never the stable charge. Its own record has further notes. In Ga_Hf–N_O(+1), N has left its site.", "HSE06": 1.3, "HISS": 1.39, "r²SCAN": 1.22}, {"member": "(0/-1)", "note": "It lies on site 2 of O's 4 kinds (2 Hf and 1 Zr at a mean 2.11 Å in the crystal). 0 is never the stable charge. -1 is never the stable charge. Its own record has further notes. HSE06's, DD-r²SCAN's, HISS's and r²SCAN's rest on an extended curve.", "HSE06": 3.3, "DD-r²SCAN": 3.46, "HISS": 3.72, "r²SCAN": 2.89}], "agreement": {"margin": 0.03, "all methods": {"on_each_member's_sign": {"agree": 2, "disagree": 0}, "on_each_pair's_order": {"disagree": 0}}, "HISS against HSE06": {"on_each_member's_sign": {"agree": 2, "disagree": 0}, "on_each_pair's_order": {"disagree": 0}, "mean_difference": 0.255, "mean_absolute_difference_as_percent_of_the_mean_size": 11.1, "mean_absolute_difference_in_changes_between_members_as_percent_of_their_mean_size": 16.5}, "r²SCAN against HSE06": {"on_each_member's_sign": {"agree": 2, "disagree": 0}, "on_each_pair's_order": {"disagree": 0}, "mean_difference": -0.245, "mean_absolute_difference_as_percent_of_the_mean_size": 10.7, "mean_absolute_difference_in_changes_between_members_as_percent_of_their_mean_size": 16.5}}}, {"quantity": "the classical barrier to capturing an electron, in eV, where the level is in the gap and the curves give one under 2.5", "methods_and_checks": ["DFT, in supercells of 120 to 224 sites, with the screened hybrid HSE06, r²SCAN with 1/ε∞ of exact exchange (DD-r²SCAN), the middle-range hybrid HISS and plain r²SCAN. Each has its own band edges and its own curves, along the line between the two charges' minima. A small v is a vacancy. These missed their lab check: half of 16 in HSE06 were 0.12 to 2.3 eV where the measured activation energy is under 0.09, so a high one doesn't show that the real capture is slow."], "members": [{"member": "(+1/0)", "note": "It lies on site 2 of O's 4 kinds (2 Hf and 1 Zr at a mean 2.11 Å in the crystal). 0 is never the stable charge. Its own record has further notes. In Ga_Hf–N_O(+1), N has left its site."}, {"member": "(0/-1)", "note": "It lies on site 2 of O's 4 kinds (2 Hf and 1 Zr at a mean 2.11 Å in the crystal). 0 is never the stable charge. -1 is never the stable charge. Its own record has further notes. HSE06's, DD-r²SCAN's, HISS's and r²SCAN's rest on an extended curve.", "DD-r²SCAN": 0.05, "r²SCAN": 0.09}]}, {"quantity": "the classical barrier to capturing a hole, in eV, where the level is in the gap and the curves give one under 2.5", "methods_and_checks": ["DFT, in supercells of 120 to 224 sites, with the screened hybrid HSE06, r²SCAN with 1/ε∞ of exact exchange (DD-r²SCAN), the middle-range hybrid HISS and plain r²SCAN. Each has its own band edges and its own curves, along the line between the two charges' minima. A small v is a vacancy. These missed their lab check: half of 16 in HSE06 were 0.12 to 2.3 eV where the measured activation energy is under 0.09, so a high one doesn't show that the real capture is slow."], "members": [{"member": "(+1/0)", "note": "It lies on site 2 of O's 4 kinds (2 Hf and 1 Zr at a mean 2.11 Å in the crystal). 0 is never the stable charge. Its own record has further notes. In Ga_Hf–N_O(+1), N has left its site."}, {"member": "(0/-1)", "note": "It lies on site 2 of O's 4 kinds (2 Hf and 1 Zr at a mean 2.11 Å in the crystal). 0 is never the stable charge. -1 is never the stable charge. Its own record has further notes.", "HSE06": 0.01, "DD-r²SCAN": 0.0, "HISS": 0.01}]}]}